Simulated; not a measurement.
{"reaction": "TiF4 + H2 → TiHF3 + HF", "what": "Exchange of F in titanium tetrafluoride with H2, in the gas", "about": "Each species is calculated as one uncharged molecule in vacuum, in its lowest form found, whatever its form in a real solid, liquid or vapour. Molecules are chosen to fill series, and some have never been made.", "series": ["Exchange of F in MF4 with H2, in the gas", "Exchange of X in TiX4 with H2, in the gas", "Exchange of F in TiF4 with a co-reactant, in the gas"], "method": {"program": "The DFT code, in Gaussian basis sets, with all electrons and scalar relativity (X2C).", "structures": "Shapes, conformers and spins were searched with the learned potential OrbMol-v2. The lowest few of each spin were then relaxed in PBE0-D3(BJ), which also gave the harmonic vibrations. That used x2c-TZVPPall on C and H, and the energies' basis on other atoms.", "energies": "Single points on those structures, each with a search for lower electronic states, in x2c-TZVPPall (quadruple zeta from K on) with added diffuse functions, and with no counterpoise correction. Open shells are unrestricted, and so is a singlet where that lowers it. Each species has the spin that is lowest in ωB97M-V, which is the main method. ωB97M(2) is a double hybrid.", "CCSD(T)": "On restricted Hartree–Fock orbitals, in x2c-TZVPPall, plus MP2's change on going to x2c-QZVPPall with added diffuse functions. Hf to Hg instead have cc-pwCVTZ-PP and cc-pwCVQZ-PP, with core potentials. The valence is correlated, with any shells just under it, and the rest is frozen. It isn't extrapolated to a complete basis.", "thermal_terms": "An ideal gas at 1 bar, of rigid rotors with PBE0-D3(BJ)'s unscaled harmonic vibrations. The entropy of modes under about 100 cm⁻¹ is damped by Grimme's formula. Only one conformer counts, so entropies and free energies of floppy molecules are rough. All the methods share these terms, and the spin–orbit shift.", "charges_and_bond_orders": "Intrinsic charges and spin populations come from the DFT code's own form of intrinsic atomic orbitals, and bond orders are Wiberg–Mayer indices in similar orbitals.", "spin_orbit_coupling": "Only degenerate radicals' first-order lowering is counted, from their PBE0 orbitals, or for a free atom from the DFT code's built-in PBE atom."}, "check_against_measurements": "This reaction counts as unchecked, as the check had too few cases like it. On 30 measured exchange enthalpies (nearly all the mean, per ligand, of replacing all of a centre's halides, methyls or hydrides with HF or water), ωB97M-V is off by a mean of 5 kJ/mol (11%), and passes the marks that were set beforehand.", "check_of_the_search": "Of 139 random reactions that were searched again, with 2.5 times the effort and other random starts, 0 of 263 species and 2 of 32 saddles came out over 4 kJ/mol lower. The largest fall in a barrier was 41 kJ/mol (13%). The reaction enthalpies moved by a mean of 0.1 kJ/mol (0.04%). That leaves out 1 whose repeat hadn't ended.", "products_less_reactants": {"enthalpy_at_298_K_kJ_per_mol": {"ωB97M-V": 181.1, "PBE0-D3(BJ)": 182.9, "r²SCAN-D4": 205.9, "ωB97M(2)": 190.6, "CCSD(T)": 183.1}, "agreement": "The 5 values agree on its sign. They span 25 kJ/mol, or 14% of ωB97M-V's.", "its_parts_kJ_per_mol": {"ωB97M-V electronic energy": 174.4, "spin–orbit shift": 0.0, "PBE0-D3(BJ) zero-point energy": 8.8, "heating to 298 K": -2.0}, "PBE0-D3(BJ)_entropy_at_298_K_J_per_mol_K": 36, "ωB97M-V_Gibbs_energy_at_1_bar_kJ_per_mol": {"298 K": 170, "500 K": 164, "700 K": 157}, "D3(BJ)_dispersion's_part_of_PBE0's_value_kJ_per_mol": 0.4}, "barrier": {"path": "One step, in the reactant's spin, in which one molecule of the co-reactant binds to the centre, and passes a hydrogen to the leaving ligand's donor atom. No other mechanism was searched, and one may be faster.", "search": "It's the lowest found in 16 tries with the learned potential OrbMol-v2, refined in PBE0-D3(BJ). It was followed downhill to both sides in PBE0-D3(BJ) too.", "check_against_measurements": "This kind of step is unchecked, as the check had no such case. A check on 9 measured activation energies (of β-hydride elimination from alkyls of B, Al and Ga, and of the decay of SiH4, Si2H6 and GeH4) missed its marks, as only 5 gave a saddle in PBE0. With ωB97M-V added for such saddles, 9 of the same cases give one, and ωB97M-V is off by a mean of 10 kJ/mol (6.3%), and most on Si2H6, whose saddle lies under its products. Its changes between like molecules are 83% off, and too few are clear for a verdict.", "notes": ["In enthalpy the saddle lies below the separate products, so parting those takes more than this barrier."], "from_the_separate_reactants_to_the_saddle_without_tunnelling": {"enthalpy_at_298_K_kJ_per_mol": {"ωB97M-V": 178.9, "PBE0-D3(BJ)": 170.1, "r²SCAN-D4": 173.0, "ωB97M(2)": 183.3, "CCSD(T)": 181.6}, "agreement": "The 5 values agree on its sign. They span 13 kJ/mol, or 7% of ωB97M-V's.", "its_parts_kJ_per_mol": {"ωB97M-V electronic energy": 175.4, "spin–orbit shift": 0.0, "PBE0-D3(BJ) zero-point energy": 10.7, "heating to 298 K": -7.2}, "PBE0-D3(BJ)_entropy_at_298_K_J_per_mol_K": -99, "ωB97M-V_Gibbs_energy_at_1_bar_kJ_per_mol": {"298 K": 208, "500 K": 230, "700 K": 252}, "D3(BJ)_dispersion's_part_of_PBE0's_value_kJ_per_mol": -3.1}, "saddle_in_PBE0-D3(BJ)": {"imaginary_wavenumber_cm⁻¹": 524, "breaking": [{"bond": "H–H", "length_Å": 1.124, "order": 0.32}, {"bond": "Ti–F", "length_Å": 2.088, "order": 0.33}], "forming": [{"bond": "F–H", "length_Å": 1.074, "order": 0.43}, {"bond": "Ti–H", "length_Å": 1.815, "order": 0.49}], "moving_hydrogen's_intrinsic_charge_e": 0.35, "centre's_intrinsic_charge_e": 1.68, "atoms_Å": "Ti 0.000 0.000 0.000; F 1.430 -0.859 -0.482; F -0.088 1.661 -0.497; F 0.149 0.100 1.732; F -1.020 -0.625 -1.712; H -1.535 -0.923 0.299; H -1.540 -0.933 -0.825"}}, "rates": {"method": "Transition-state theory for this one path, with no tunnelling or recrossing, for a free precursor molecule in 100 Pa of the co-reactant. It's capped where the step or its reverse would outrun the collisions of hard spheres 5 Å across. It's the forward rate alone, in the high-pressure limit, so a small molecule at a reactor's pressure can be far slower, and a surface far faster. The rates aren't checked against measurements, and an error of 10 kJ/mol changes one 8-fold at 300 °C. The methods share their entropies, whose error can be tenfold too, and isn't in the spread.", "200 °C": {"log10_of_the_rate_per_s": {"ωB97M-V": -15.1, "PBE0-D3(BJ)": -14.1, "r²SCAN-D4": -14.4, "ωB97M(2)": -15.5, "CCSD(T)": -15.4}, "spread_across_methods_in_powers_of_ten": 1.5, "in_ωB97M-V": {"set_by": "the saddle", "ΔH_kJ_per_mol": 176, "log10_of_the_prefactor_of_exp(−ΔH/RT)_per_s": 4.4}}, "300 °C": {"log10_of_the_rate_per_s": {"ωB97M-V": -11.6, "PBE0-D3(BJ)": -10.8, "r²SCAN-D4": -11.1, "ωB97M(2)": -12.0, "CCSD(T)": -11.9}, "spread_across_methods_in_powers_of_ten": 1.2, "in_ωB97M-V": {"set_by": "the saddle", "ΔH_kJ_per_mol": 175, "log10_of_the_prefactor_of_exp(−ΔH/RT)_per_s": 4.4}}, "400 °C": {"log10_of_the_rate_per_s": {"ωB97M-V": -9.2, "PBE0-D3(BJ)": -8.5, "r²SCAN-D4": -8.7, "ωB97M(2)": -9.5, "CCSD(T)": -9.4}, "spread_across_methods_in_powers_of_ten": 1.0, "in_ωB97M-V": {"set_by": "the saddle", "ΔH_kJ_per_mol": 174, "log10_of_the_prefactor_of_exp(−ΔH/RT)_per_s": 4.4}}}, "species": [{"species": "TiF4", "name": "titanium tetrafluoride", "formula": "F4Ti", "spin": "singlet", "starts_relaxed": {"by the learned potential": 16, "by DFT, until clearly higher": 3}, "in_PBE0-D3(BJ)": {"bonds_to_the_centre": [{"ligand": "F", "count": 4, "distances_Å": {"Ti–F": 1.741}, "bond_order": 0.9, "relaxed_force_constant_N_per_m": 475, "ligand's_intrinsic_charge_e": -0.45}], "angles_degrees": {"F–Ti–F": [109]}, "centre's_charge_e": {"intrinsic": 1.79, "Bader": 2.48}, "dipole_moment_D": 0.0, "highest_filled_level_eV": -12.5, "orbital_gap_eV": 9.49, "zero_point_energy_kJ_per_mol": 25.0, "entropy_at_298_K_J_per_mol_K": 307, "strongest_harmonic_infrared_bands_[cm⁻¹,km/mol]": [[219, 54], [805, 778]], "atoms_Å": "Ti 0.000 0.000 0.000; F 1.258 -0.965 -0.717; F 0.548 1.645 0.156; F -0.392 -0.633 1.573; F -1.415 -0.046 -1.013"}}, {"species": "H2", "name": "hydrogen", "formula": "H2", "smiles": "[H][H]", "spin": "singlet"}, {"species": "TiHF3", "name": "trifluorohydridotitanium", "formula": "HF3Ti", "spin": "singlet", "starts_relaxed": {"by the learned potential": 16, "by DFT, until clearly higher": 3}, "in_PBE0-D3(BJ)": {"bonds_to_the_centre": [{"ligand": "H", "count": 1, "distances_Å": {"Ti–H": 1.673}, "bond_order": 0.86, "relaxed_force_constant_N_per_m": 194, "ligand's_intrinsic_charge_e": -0.26}, {"ligand": "F", "count": 3, "distances_Å": {"Ti–F": 1.74}, "bond_order": 0.91, "relaxed_force_constant_N_per_m": 469, "ligand's_intrinsic_charge_e": -0.45}], "angles_degrees": {"F–Ti–F": [113], "F–Ti–H": [105]}, "centre's_charge_e": {"intrinsic": 1.61, "Bader": 2.3}, "dipole_moment_D": 0.18, "highest_filled_level_eV": -9.75, "orbital_gap_eV": 6.8, "zero_point_energy_kJ_per_mol": 35.3, "entropy_at_298_K_J_per_mol_K": 299, "strongest_harmonic_infrared_bands_[cm⁻¹,km/mol]": [[198, 38], [550, 26], [729, 51], [821, 568], [1843, 179]], "atoms_Å": "Ti 0.000 0.000 0.000; H 1.212 -0.926 -0.686; F 0.652 1.610 0.102; F -0.300 -0.720 1.556; F -1.349 -0.128 -1.093"}}, {"species": "HF", "name": "hydrogen fluoride", "formula": "HF", "smiles": "F", "spin": "singlet"}], "run_times": ["search over shapes, conformers and spins, with the learned potential OrbMol-v2, 4 runs (2 to 5 atoms): 10 to 14 s each on 4 vCPUs (AMD EPYC).", "PBE0-D3(BJ) relaxations and vibrations, in the DFT code, 4 runs (2 to 5 atoms): 3 to 115 s each on 4 vCPUs (AMD EPYC).", "single points in four functionals, with PBE0's charges and bond orders, in the DFT code, 5 runs (2 to 7 atoms): 9 to 71 s each on 4 vCPUs (AMD EPYC).", "CCSD(T) in a triple-zeta basis, and MP2 in a quadruple-zeta one, in the DFT code, 3 runs (5 to 7 atoms): 12 to 32 s each on 8 vCPUs (AMD EPYC).", "CCSD(T) in a triple-zeta basis, and MP2 in a quadruple-zeta one, in the DFT code, 2 runs (2 atoms): 3 s each on 4 vCPUs (AMD EPYC).", "search for the saddle point, with the learned potential OrbMol-v2 (7 atoms): 83 s on 4 vCPUs (AMD EPYC).", "PBE0-D3(BJ) saddle search and vibrations, in the DFT code (7 atoms): 201 s on 4 vCPUs (AMD EPYC)."]}